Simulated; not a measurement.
{"material": "amorphous SiO₂/largely crystalline HfO₂ with an oxide layer of 75% Ac and 25% Mg", "family": "dipole layers between amorphous silica and largely crystalline hafnia", "design": {"dopant": "Mg", "codopant": "Ac", "share": 75}, "added_cations_1e14_per_cm2": {"Ac": 5.44, "Mg": 1.81}, "method": "Learned potentials made this structure. NEP89 quenched the two films, and PET-MAD relaxed them, and then, with every mass set to 25 u, melted the middle of the stack at 5000 K, held it at 3200 K for 4.5 ps, cooled it to 1400 K in 9 ps and then to 100 K, and relaxed it. r²SCAN at 500 eV (PAW, Γ point, dipole correction) then relaxed it for up to 12 steps, towards 0.12 eV/Å. Atoms tagged 0 stayed where the potentials put them, and those tagged 2 moved as one body. The undoped stacks' and crystalline oxides' values were calculated beforehand in the DFT code, with the same PAW files. A threshold shift is the vacuum step of a blank, which is the same stack with a layer of HfO₂, less this stack's.", "check_against_measurements": "This method missed its check: for six elements, differences between mean shifts were 0.32 V off, where 0.25 was allowed and predicting no change gives 0.44. That supports a large change's direction, and not its size. The other quantities are unchecked. No measured shift was compared for Ac.", "limits": "There is no silicon channel, gate metal or fixed charge, and the layer was put at the interface by hand. The potentials have no explicit long-range electrostatics. PET-MAD's energies favour large dipoles more than r²SCAN's do, so it probably exaggerates differences between layers. The slab's free faces can set its gap. The melt's height is fixed by an assumed volume for each oxide, which the added thickness mostly repeats.", "note": "This is one small glass. Its step scatters from glass to glass by 0.6 to 1.2 V, depending on the layer, so only the mean of many is a prediction. A state's shares are as the DFT code divides it among the atoms, and another division would give other shares.", "zero_of_the_shifts": "The blank only adds HfO₂ to HfO₂, which should shift nothing, yet its vacuum step lies 0.26 ± 0.05 V from that of the stack with no layer, for an unknown cause. So the zero of these shifts is unsure by about that much, and those from the blank were mostly more negative than the measured ones.", "threshold_shift_of_all_cells_V": {"mean": -0.437, "standard_error": 0.076, "cells": 127, "mean_from_the_stack_with_no_layer": -0.168}, "r2SCAN": {"vacuum_step_hafnia_less_silica_eV": 0.203, "slab_gap_eV": 3.962, "highest_filled_state_shares": {"O": 0.96, "Si": 0.0, "Hf": 0.04, "Ac": 0.0, "Mg": 0.0}, "lowest_empty_state_shares": {"O": 0.65, "Si": 0.14, "Hf": 0.05, "Ac": 0.12, "Mg": 0.04}, "threshold_shift_V": -1.119, "largest_force_left_eV_per_angstrom": 0.09, "dopants": {"Ac": {"effective_coordination_number": 6.59, "oxygen_bond_angstrom": 2.583, "share_of_its_oxygens_on_Si": 0.31, "share_of_its_oxygens_on_Hf": 0.72}, "Mg": {"effective_coordination_number": 4.37, "oxygen_bond_angstrom": 2.01, "share_of_its_oxygens_on_Si": 0.22, "share_of_its_oxygens_on_Hf": 0.67}}, "Si_O_Si_bridges": 44, "oxygens_on_one_Si": 8, "O_O_bonds": 0}, "structure_from_the_learned_potentials": {"cell_angstrom": [10.5, 10.5, 30.0], "elements": "O O O O O O O O O O Si O O Si O Si O Si Si Si O O Si O Si Si O O O O O O O O O Si Si Si Si O O O O Si Si Si Si O O O O O O Si O Si Si Si O Si Si O O O Si O O O O O O O O O Hf O O Hf O O O O Hf Hf O Hf Hf O O O O O O O Hf Hf Hf O O O Hf O O O O Hf O O O O O Hf Hf O O O O Hf O O O Hf Hf O O Hf Hf O O O Hf O Hf O O Hf Hf O Hf O Hf O O O Ac Mg Ac Ac Ac O O O O Mg O O O Ac Ac O O O O", "tags": "1111110101100110011011001100011111101000000011001010110101000101010000002122121222221111211211111221122111122212122222112121221122222111112122111111111111111111111", "positions_angstrom": [[2.156, 4.943, 15.698], [3.646, 5.222, 13.451], [9.557, 9.776, 11.131], [1.222, 0.522, 10.333], [9.768, 4.829, 11.36], [2.181, 0.563, 13.307], [4.453, 9.65, 7.027], [9.422, 3.2, 13.626], [8.537, 1.467, 6.578], [8.852, 7.143, 10.873], [3.976, 6.579, 12.636], [7.376, 3.233, 5.265], [0.946, 4.693, 7.267], [3.083, 1.84, 12.957], [5.828, 0.358, 10.959], [6.876, 3.673, 9.189], [5.668, 2.308, 6.79], [5.905, 0.653, 12.559], [1.524, 2.11, 10.569], [7.638, 4.477, 6.306], [7.485, 4.792, 10.21], [7.003, 2.125, 9.64], [7.037, 1.801, 6.05], [3.736, 7.984, 9.086], [2.339, 4.551, 14.152], [10.386, 10.266, 9.791], [4.227, 7.091, 6.679], [0.634, 2.072, 6.858], [2.06, 8.692, 7.16], [7.617, 8.684, 12.528], [5.586, 7.011, 13.174], [4.178, 6.215, 11.034], [1.036, 4.769, 13.206], [0.401, 2.557, 11.677], [9.935, 8.279, 13.233], [10.15, 5.696, 7.291], [9.046, 8.393, 11.86], [1.544, 3.213, 7.596], [5.978, 0.838, 9.437], [6.539, 0.26, 5.673], [0.088, 8.867, 8.993], [5.784, 6.479, 8.656], [7.687, 3.846, 7.804], [4.573, 2.698, 7.916], [6.078, 8.347, 12.32], [4.869, 7.125, 9.86], [0.469, 8.68, 7.411], [9.09, 5.178, 6.166], [5.806, 8.121, 10.753], [5.279, 3.87, 8.831], [5.389, 9.639, 13.038], [10.352, 9.984, 6.635], [2.909, 2.313, 11.4], [10.353, 3.876, 12.515], [9.738, 0.863, 8.765], [9.389, 8.061, 14.82], [5.798, 6.813, 7.048], [8.902, 5.622, 10.271], [4.536, 1.378, 8.872], [9.944, 0.983, 7.165], [3.575, 8.362, 7.497], [3.116, 7.821, 13.049], [6.461, 5.6, 6.219], [4.691, 1.592, 13.154], [6.073, 9.755, 6.89], [7.265, 1.145, 13.196], [9.519, 5.755, 8.784], [6.605, 8.215, 6.738], [3.15, 3.108, 7.255], [6.627, 10.364, 8.306], [1.504, 2.949, 9.184], [10.481, 7.232, 6.894], [4.596, 1.346, 22.917], [1.308, 0.061, 18.63], [1.094, 8.067, 24.307], [1.091, 9.32, 22.724], [5.286, 5.987, 16.75], [6.343, 5.482, 23.207], [8.937, 1.069, 18.771], [1.096, 6.595, 22.919], [6.342, 4.107, 24.677], [8.09, 9.322, 22.724], [9.843, 5.484, 23.207], [4.596, 2.815, 24.309], [1.204, 10.317, 15.885], [0.995, 0.762, 20.47], [1.154, 8.863, 17.307], [7.511, 3.19, 19.321], [8.093, 6.598, 22.917], [9.549, 1.752, 16.189], [5.525, 8.361, 20.353], [1.097, 4.069, 22.727], [6.488, 6.101, 21.212], [5.183, 4.752, 19.622], [2.995, 6.078, 17.309], [0.49, 4.215, 20.437], [5.657, 8.086, 17.915], [2.845, 1.667, 24.734], [2.843, 4.108, 24.685], [2.98, 4.136, 18.213], [8.183, 1.729, 20.544], [9.839, 1.669, 24.734], [2.846, 6.919, 24.735], [4.617, 1.776, 19.464], [4.644, 9.907, 18.421], [5.191, 1.275, 17.518], [9.97, 2.603, 20.906], [6.343, 9.359, 24.682], [8.094, 1.35, 22.908], [4.594, 6.597, 22.915], [4.048, 7.031, 18.805], [9.841, 0.233, 23.208], [4.735, 10.254, 20.402], [6.342, 6.916, 24.734], [9.844, 6.918, 24.733], [4.6, 9.322, 22.722], [4.591, 4.07, 22.726], [2.843, 0.233, 23.207], [1.867, 2.55, 20.024], [9.696, 0.084, 21.083], [1.093, 1.345, 22.924], [3.676, 3.52, 19.951], [4.595, 8.066, 24.307], [9.751, 8.708, 17.97], [2.844, 9.36, 24.676], [8.094, 2.817, 24.303], [4.676, 6.482, 20.647], [6.516, 0.491, 21.035], [8.094, 4.074, 22.721], [6.348, 1.666, 24.732], [8.093, 8.067, 24.308], [9.842, 4.11, 24.678], [6.346, 0.23, 23.206], [0.005, 3.99, 18.475], [2.836, 0.109, 21.064], [8.504, 10.258, 17.304], [6.435, 4.671, 18.03], [7.256, 6.591, 18.436], [1.094, 2.818, 24.311], [2.894, 5.231, 20.983], [2.844, 5.48, 23.211], [9.839, 9.36, 24.679], [7.244, 9.262, 18.432], [5.626, 8.574, 16.011], [8.099, 7.847, 20.596], [8.964, 2.873, 17.929], [10.273, 0.64, 13.969], [1.623, 2.169, 17.113], [3.509, 9.491, 14.838], [0.191, 7.677, 15.694], [2.87, 7.979, 16.514], [8.092, 4.305, 16.835], [6.882, 0.816, 16.531], [6.272, 6.937, 15.21], [1.304, 6.802, 18.113], [3.66, 1.152, 16.367], [5.636, 3.164, 16.947], [9.587, 6.167, 17.379], [7.413, 2.731, 15.084], [8.247, 6.948, 15.079], [8.904, 9.559, 15.294], [2.605, 2.93, 14.094], [9.855, 5.717, 20.951]]}, "structure_after_r2SCAN": {"cell_angstrom": [10.5, 10.5, 30.0], "elements": "O O O O O O O O O O Si O O Si O Si O Si Si Si O O Si O Si Si O O O O O O O O O Si Si Si Si O O O O Si Si Si Si O O O O O O Si O Si Si Si O Si Si O O O Si O O O O O O O O O Hf O O Hf O O O O Hf Hf O Hf Hf O O O O O O O Hf Hf Hf O O O Hf O O O O Hf O O O O O Hf Hf O O O O Hf O O O Hf Hf O O Hf Hf O O O Hf O Hf O O Hf Hf O Hf O Hf O O O Ac Mg Ac Ac Ac O O O O Mg O O O Ac Ac O O O O", "tags": "1111110101100110011011001100011111101000000011001010110101000101010000002122121222221111211211111221122111122212122222112121221122222111112122111111111111111111111", "positions_angstrom": [[2.126, 4.814, 15.524], [3.724, 5.005, 13.325], [9.542, 9.768, 11.099], [1.277, 0.474, 10.231], [9.787, 4.787, 11.292], [2.22, 0.408, 13.112], [4.453, 9.65, 7.027], [9.402, 3.167, 13.524], [8.537, 1.467, 6.578], [8.834, 7.13, 10.78], [4.012, 6.384, 12.53], [7.376, 3.233, 5.265], [0.946, 4.693, 7.267], [3.119, 1.696, 12.867], [5.806, 0.253, 10.897], [6.876, 3.673, 9.189], [5.668, 2.308, 6.79], [5.925, 0.506, 12.496], [1.555, 2.056, 10.534], [7.638, 4.477, 6.306], [7.475, 4.784, 10.207], [6.995, 2.125, 9.646], [7.037, 1.801, 6.05], [3.736, 7.984, 9.086], [2.374, 4.388, 14.012], [10.393, 10.262, 9.787], [4.227, 7.091, 6.679], [0.634, 2.072, 6.858], [2.06, 8.692, 7.16], [7.626, 8.583, 12.476], [5.613, 6.838, 13.062], [4.211, 6.055, 10.92], [1.105, 4.643, 13.039], [0.386, 2.469, 11.587], [9.988, 8.136, 13.096], [10.15, 5.696, 7.291], [9.055, 8.348, 11.793], [1.544, 3.213, 7.596], [5.978, 0.838, 9.437], [6.539, 0.26, 5.673], [0.088, 8.867, 8.993], [5.784, 6.479, 8.656], [7.687, 3.846, 7.804], [4.573, 2.698, 7.916], [6.095, 8.217, 12.29], [4.851, 7.085, 9.844], [0.469, 8.68, 7.411], [9.09, 5.178, 6.166], [5.8, 8.052, 10.724], [5.279, 3.87, 8.831], [5.397, 9.509, 12.977], [10.352, 9.984, 6.635], [2.947, 2.264, 11.335], [10.36, 3.797, 12.427], [9.738, 0.863, 8.765], [9.402, 7.874, 14.662], [5.798, 6.813, 7.048], [8.9, 5.602, 10.259], [4.536, 1.378, 8.872], [9.944, 0.983, 7.165], [3.575, 8.362, 7.497], [3.118, 7.606, 12.896], [6.461, 5.6, 6.219], [4.739, 1.488, 13.075], [6.073, 9.755, 6.89], [7.324, 0.972, 13.042], [9.519, 5.755, 8.784], [6.605, 8.215, 6.738], [3.15, 3.108, 7.255], [6.627, 10.364, 8.306], [1.504, 2.949, 9.184], [10.481, 7.232, 6.894], [4.53, 1.096, 22.658], [1.26, -0.174, 18.441], [1.028, 7.817, 24.047], [1.025, 9.071, 22.464], [5.217, 5.781, 16.532], [6.276, 5.232, 22.947], [8.898, 0.854, 18.569], [1.03, 6.345, 22.66], [6.276, 3.858, 24.417], [8.024, 9.073, 22.464], [9.777, 5.234, 22.947], [4.529, 2.565, 24.049], [1.186, 10.081, 15.711], [0.927, 0.557, 20.254], [1.122, 8.632, 17.149], [7.43, 2.953, 19.095], [8.027, 6.348, 22.657], [9.528, 1.575, 15.999], [5.48, 8.154, 20.119], [1.03, 3.82, 22.467], [6.426, 5.867, 20.964], [5.12, 4.543, 19.405], [2.964, 5.87, 17.137], [0.472, 3.988, 20.185], [5.598, 7.892, 17.702], [2.779, 1.418, 24.475], [2.777, 3.859, 24.426], [2.935, 3.928, 18.032], [8.132, 1.516, 20.322], [9.772, 1.419, 24.474], [2.779, 6.669, 24.475], [4.569, 1.562, 19.249], [4.597, 9.705, 18.19], [5.179, 1.081, 17.313], [9.941, 2.37, 20.657], [6.277, 9.109, 24.422], [8.028, 1.101, 22.649], [4.527, 6.348, 22.656], [4.014, 6.832, 18.604], [9.775, -0.017, 22.948], [4.676, 10.047, 20.158], [6.276, 6.667, 24.474], [9.777, 6.669, 24.473], [4.533, 9.072, 22.462], [4.524, 3.82, 22.466], [2.777, -0.017, 22.947], [1.842, 2.319, 19.801], [9.631, -0.148, 20.847], [1.026, 1.096, 22.664], [3.642, 3.302, 19.766], [4.529, 7.817, 24.047], [9.693, 8.485, 17.781], [2.778, 9.11, 24.416], [8.027, 2.567, 24.043], [4.624, 6.283, 20.427], [6.462, 0.269, 20.783], [8.027, 3.825, 22.461], [6.282, 1.416, 24.472], [8.026, 7.818, 24.048], [9.776, 3.861, 24.418], [6.28, -0.02, 22.946], [-0.028, 3.746, 18.232], [2.773, -0.122, 20.824], [8.46, 10.043, 17.111], [6.378, 4.466, 17.83], [7.188, 6.394, 18.187], [1.027, 2.569, 24.051], [2.823, 5.013, 20.757], [2.778, 5.231, 22.952], [9.772, 9.11, 24.42], [7.177, 9.085, 18.226], [5.653, 8.388, 15.805], [8.048, 7.662, 20.319], [8.911, 2.64, 17.7], [10.254, 0.542, 13.885], [1.607, 1.952, 16.965], [3.47, 9.309, 14.7], [0.19, 7.451, 15.531], [2.868, 7.791, 16.389], [8.029, 4.097, 16.646], [6.88, 0.671, 16.349], [6.29, 6.729, 15.074], [1.28, 6.582, 17.958], [3.672, 0.946, 16.144], [5.558, 2.984, 16.733], [9.573, 5.925, 17.17], [7.311, 2.62, 14.88], [8.256, 6.749, 14.857], [8.894, 9.358, 15.124], [2.602, 2.764, 13.998], [9.808, 5.454, 20.715]]}, "run_times": ["melt and quench of 2 cells with the learned potential PET-MAD, 64 runs (163 atoms): 2,132 to 4,833 s each on 4 vCPUs (AMD EPYC, Intel Xeon).", "r²SCAN relaxation, 127 runs (163 atoms): 269 to 2,180 s each on 16 vCPUs (AMD EPYC, Intel Xeon).", "HSE06 single point, 4 runs (163 atoms): 701 to 1,604 s each on 16 vCPUs (AMD EPYC, Intel Xeon)."]}